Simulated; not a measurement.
{"formula": "SrPt2In5", "space_group": "Immm", "property": "electric field gradients and quadrupole couplings", "method": {"name": "r²SCAN", "program": "dft", "known_error": "These runs use's own PAW data, which differ from the ground state's."}, "notes": ["The gradients are for atoms at rest. Vzz is the tensor's principal value of largest size. A coupling is the size of eQVzz/h, for the isotope's tabulated quadrupole moment Q (Stone, IAEA, INDC(NDS)-0833, 2021). A site's number counts its element's sites in the structure's order.", "Spin–orbit coupling is left out, which can move the gradients at and beside Pt and In. In our tests it moved some heavy elements' by next to nothing, and Bi's in Bi₂Se₃ by over half.", "At Sr, In1 and In2, a coarser mesh of k-points may change the gradient by up to a quarter, or by 0.04 × 10²¹ V/m² where it is small.", "We haven't compared a gradient at Pt with measurement, so the known error doesn't cover it."], "caution": "Some of these results are doubtful; see the notes after them.", "structure": {"cell": {"a": 4.359, "b": 8.067, "c": 10.746}, "sites": [["Sr", "2a", 0, 0, 0], ["Pt", "4j", 0.5, 0, 0.255], ["In", "2d", 0.5, 0, 0.5], ["In", "8l", 0, 0.1948, 0.3469]], "relaxed_in": "r²SCAN", "starting_structure": "a calculated one from the Alexandria database"}, "values": {"sites": {"Sr": {"Vzz_1e21_V_per_m2": 6.9, "asymmetry": 0.31, "isotope": "87Sr", "quadrupole_coupling_size_MHz": 50.9, "highest_NQR_line_MHz": 8.41}, "Pt": {"Vzz_1e21_V_per_m2": 5.76, "asymmetry": 0.09, "Vzz_axis": "along a"}, "In1": {"Vzz_1e21_V_per_m2": -22.8, "asymmetry": 0.15, "isotope": "115In", "quadrupole_coupling_size_MHz": 425, "highest_NQR_line_MHz": 70.7}, "In2": {"Vzz_1e21_V_per_m2": -8.84, "asymmetry": 0.52, "isotope": "115In", "quadrupole_coupling_size_MHz": 165, "highest_NQR_line_MHz": 26.9}}}, "ground_state": {"method": "r²SCAN", "program": "dft", "energy_above_hull_meV_per_atom": 24, "magnetic_order": "none"}, "notes_on_the_results": {"notes": ["At Pt, a coarser mesh of k-points changes the gradient by 5%.", "By Löwdin's projections in the DFT code, Pt's d orbitals hold 9.10 electrons, and dxy + dx²−y² − (dxz + dyz)/2 − dz² is −0.04, with z along the axis of Vzz. These counts move charge from anions to cations, so they compare only between sites with like neighbours, and to about 0.03 electron. A positive imbalance makes Vzz more positive, but uneven p orbitals, which aren't counted, often outweigh it.", "The gradient at Pt is what is left of large parts that cancel."]}, "run_times": {"this_property": ["r²SCAN single point with electric field gradients (8 atoms, 2,160 k-points): 84 s on 4 vCPUs (Intel Xeon).", "r²SCAN single point with electric field gradients on a coarser k-mesh as a check (8 atoms, 1,080 k-points): 48 s on 4 vCPUs (Intel Xeon).", "r²SCAN single point (8 atoms, 540 k-points): 23 s on 4 vCPUs (AMD EPYC).", "Together these used 10 vCPU-minutes."]}}